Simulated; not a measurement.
{"formula": "SrScNi10", "space_group": "Pmmm", "property": "relaxed structure and formation energy", "method": {"name": "r²SCAN", "program": "dft", "known_error": "On magnetic metals in our tests, it missed measured formation enthalpies by 0.08 eV per atom and volumes by 2% on average. Its competing phases and elements may have used any of our builds. Put on one zero, their energies agreed within 0.13 meV per atom in nine of ten, but about one magnetic run in fifty ended in another state."}, "notes": ["A learned potential took the relaxation's first steps, and DFT finished it. No distortion of lower symmetry was looked for, except any that an order of spins or orbitals brings, so the crystal may be unstable against one.", "The hull is built from a list of measured and predicted phases of these elements, in the same method. Most of those were relaxed by a learned potential and then loosely by DFT, which in a few left the potential's cell as it was.", "In our tests the cohesive energies of 22 transition metals missed by 0.4 eV per atom on average, and a compound carries its elements' errors in proportion.", "The states at the Fermi level are averaged over about 0.1 eV.", "A label such as Ni1 counts that element's sites, in the structure's order.", "Our list of phases has no other structure of this formula, so none was compared.", "r²SCAN can give a metal moments that are too large, or that the real one lacks, and can choose the wrong order."], "values": {"formation_energy_eV_per_atom": -0.115, "energy_above_hull_meV_per_atom": 32, "cohesive_energy_eV_per_atom": 4.48, "band_gap_eV": 0.0, "states_at_fermi_level_per_eV_per_atom": 0.78, "unenhanced_sommerfeld_coefficient_mJ_per_K2_per_mol_of_atoms": 1.83, "density_g_per_cm3": 7.47, "volume_Å3_per_atom": 13.32, "magnetic_order": "ferromagnetic", "kind_of_order_is_decided_in_this_method": true, "net_moment_μB_per_formula_unit": 4.49, "dimensions_of_bonding": 3, "is_polar": false, "nearest_neighbours_Å": {"Ni–Ni": 2.35, "Sc–Ni": 2.65, "Sr–Ni": 2.88}, "neighbours": {"Sr": "18 Ni at 2.88 to 3.20 Å", "Sc": "18 Ni at 2.65 to 3.11 Å", "Ni1": "8 Ni (4 at 2.35 and 4 at 2.36 Å) and 4 Sc at 3.11 Å [icosahedron]", "Ni2": "8 Ni at 2.51 Å and 4 Sr at 3.11 Å [distorted icosahedron]", "Ni3": "9 Ni at 2.35 to 2.77 Å, 2 Sc at 2.75 Å and 1 Sr at 2.91 Å", "Ni4": "8 Ni (4 at 2.37, 2 at 2.51 and 2 at 2.77 Å), 1 Sc at 2.65 Å and 2 Sr at 2.88 Å", "Ni5": "8 Ni at 2.36 to 2.51 Å, 2 Sc at 3.04 Å and 2 Sr at 3.20 Å [icosahedron]"}, "shortest_distances_of_other_pairs_Å": {"Sr–Sr": 3.91, "Sc–Sc": 3.91}, "lowest_mixture_of_other_formulas": [{"formula": "ScNi4", "space_group": "C2/m", "share_of_atoms": 0.417, "formation_energy_eV_per_atom": -0.329, "structure_is_by_analogy": true}, {"formula": "Ni", "share_of_atoms": 0.375}, {"formula": "Sr2Ni3", "space_group": "P-3m1", "share_of_atoms": 0.208, "formation_energy_eV_per_atom": -0.048, "structure_is_from": "OQMD"}], "energy_above_that_mixture_meV_per_atom": 32}, "structure": {"cell": {"a": 3.913, "b": 4.843, "c": 8.435}, "sites": [["Sr", "1a", 0, 0, 0], ["Sc", "1g", 0, 0.5, 0.5], ["Ni", "1d", 0.5, 0, 0.5], ["Ni", "1f", 0.5, 0.5, 0], ["Ni", "2q", 0, 0, 0.3454], ["Ni", "2r", 0, 0.5, 0.1855], ["Ni", "4v", 0.5, 0.2562, 0.262]], "relaxed_in": "r²SCAN", "before_relaxation": {"source": "a calculated one from the Alexandria database", "space_group": "Pmmm", "cell": {"a": 3.963, "b": 4.887, "c": 8.505}, "sites": [["Sr", "1a", 0, 0, 0], ["Sc", "1g", 0, 0.5, 0.5], ["Ni", "1d", 0.5, 0, 0.5], ["Ni", "1f", 0.5, 0.5, 0], ["Ni", "2q", 0, 0, 0.3461], ["Ni", "2r", 0, 0.5, 0.1867], ["Ni", "4v", 0.5, 0.2556, 0.2615]]}}, "notes_on_the_results": {"notes": ["The formation energy is relative to fcc Sr (ferromagnetic in r²SCAN, unlike the real metal; the moments lower that metal by about 8 meV per Sr atom), hcp Sc (ferromagnetic in r²SCAN, unlike the real metal; the moments lower that metal by about 40 meV per Sc atom) and ferromagnetic fcc Ni.", "The relaxed crystal is itself among the listed phases, one from Alexandria."]}, "run_times": {"relaxation_and_ground_state": ["The learned potential PET-OMat, first guess at the structure, which DFT may not use (12 atoms): 8 s on 4 vCPUs (AMD EPYC).", "r²SCAN single point, 2 runs (12 atoms): 15 s (60 k-points, spin-polarised) and 16 s (280 k-points, light settings) on 4 vCPUs (AMD EPYC).", "r²SCAN single point, 28 runs (spin-polarised): from 9 s (12 atoms, 280 k-points, light settings) to 69 s (24 atoms, 144 k-points, light settings) on 16 vCPUs (AMD EPYC), summing to 12 min.", "r²SCAN relaxation, 2 runs (spin-polarised, 5 steps): 19 s (12 atoms, 252 k-points) and 3.2 min (24 atoms, 300 k-points) on 16 vCPUs (AMD EPYC).", "r²SCAN single point, 8 runs (spin-polarised): from 49 s (12 atoms, 280 k-points, light settings) to 3.8 min (24 atoms, 300 k-points) on 16 vCPUs, summing to 16 min.", "r²SCAN single point with band energies (12 atoms, 550 k-points, bands at 250 k-points, spin-polarised): 31 s on 16 vCPUs (AMD EPYC).", "Together these used 8.5 vCPU-hours."]}}